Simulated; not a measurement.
{"formula": "MoSe2", "space_group": "P6_3/mmc", "property": "core-level binding energy in X-ray photoemission", "of": {"line": "Mo 3d5/2"}, "method": {"name": "HSE06 without the valence electrons' spin–orbit coupling, with a core electron taken out of one atom in a supercell of 54 atoms, and the valence electrons relaxed (ΔSCF)", "program": "dft", "known_error": "In our tests without moments, this calculation in HSE06 put 15 measured lines of elements past Ti too low by 0.4 to 2.8 eV, so only differences between one element's crystals should be set against measurements."}, "notes": ["The hole leaves the supercell charged. The DFT code adds 0.12 eV for its periodic images, with the electrons' permittivity of 6.5 to 15.9 that it gives in r²SCAN.", "Counted from the valence band's top, an energy tells as much of that top as of the atom's charge, and a spectrum that is counted from the Fermi level would lie higher.", "The energies are the calculation's own, with no measured line to set their scale. In the supercell, the DFT code's search for a lower state of the electrons was off. Satellites, vibrations and surfaces are left out.", "The remaining notes are on the crystal's structure and ground state.", "A real form can lie above another if it is made at high pressure or temperature. DFT can also misrank two forms, as r²SCAN puts rutile above anatase, and hcp Co above bcc."], "caution": "The crystal's structure or ground state is in some doubt; see the notes after the results.", "structure": {"cell": {"a": 3.309, "c": 13.224}, "sites": [["Mo", "2b", 0, 0, 0.25], ["Se", "4f", "1/3", "2/3", 0.1248]], "relaxed_in": "r²SCAN+rVV10", "starting_structure": "a calculated one from the Materials Project"}, "values": {"binding_energy_from_the_valence_band_top_eV": 227.1, "counted_from": "the valence band's top"}, "ground_state": {"method": "r²SCAN+rVV10", "program": "dft", "energy_above_hull_meV_per_atom": 6, "magnetic_order": "none"}, "repeats": [{"of": "a core-hole calculation", "report": ["It gave no result. It was stopped before it finished."]}], "notes_on_the_results": {"notes": ["The same calculation in plain r²SCAN gives 228.80 eV. Part of that difference is the core's own, and alike in all of the element's crystals.", "The remaining notes are on the crystal's structure and ground state.", "The crystal lies 6 meV per atom above another structure of this formula, one from the Materials Project in space group R3m.", "At its size, the gap in r²SCAN+rVV10 is typically 20 to 40% too narrow, by our tests, and can be under half the real one."]}, "run_times": {"this_property": ["HSE06 single point (6 atoms, 162 k-points): 14 s on 16 vCPUs (AMD EPYC).", "r²SCAN DFPT permittivity and Born charges with their ground state (6 atoms, 363 k-points, further k-points of its own for the field's response): 12 s on 16 vCPUs (AMD EPYC).", "pydefect, image-charge correction: 2 s on 4 vCPUs (AMD EPYC).", "HSE06 ΔSCF core-level binding energy from a ground state and a spin-polarised core-hole run (54 atoms, 18 k-points): 89 min on 32 vCPUs (Intel Xeon).", "r²SCAN+rVV10 single point (6 atoms, 162 k-points): 7 s on 4 vCPUs (AMD EPYC).", "r²SCAN single point (6 atoms, 162 k-points): 6 s on 4 vCPUs (AMD EPYC).", "r²SCAN ΔSCF core-level binding energy from a ground state and a spin-polarised core-hole run (54 atoms, 18 k-points): 4.8 min on 16 vCPUs (AMD EPYC).", "Together these used 49 vCPU-hours."]}}